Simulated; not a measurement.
{"molecule": "Mo(C6H6)(CO)2", "what": "The cross section and rate for the ionisation of (benzene)dicarbonylmolybdenum by electrons, with its polarisability, in the gas", "formula": "C8H6MoO2", "ligands": {"C6H6": "benzene", "CO": "carbonyl"}, "about": "Each species is calculated as one molecule in vacuum, in its lowest form found. Molecules are chosen to fill series, and some have never been made.", "series": ["The ions of M(C6H6)(CO)2, in the gas", "The ions of Mo(CO)2L (L neutral), in the gas", "The ions of Mo(C6H6)(CO)ₙ, in the gas"], "method": {"structure": "The lowest form found of the neutral, a singlet, from starts that the learned potential OrbMol-v2 proposed. It was relaxed in ωB97X-D3(BJ), in PySCF.", "cross_section": "The binary-encounter-Bethe (BEB) model of Kim and Rudd (Phys. Rev. A 50, 3954), a formula with no fitted constant, on the binding and kinetic energies of Hartree–Fock orbitals from PySCF 2.15.1. Those are in def2-TZVP. The level with the largest share (83%) of the orbital that ωB97X-D3(BJ)'s ion lacks is moved to ωB97M-V's vertical ionisation energy, as is any that lies above that, and the others keep Hartree–Fock's energies, which are often too deep. The rates depend strongly on those levels, so they're rougher than the peak. It's the total over all the ions that a collision gives, but leaves out excitation followed by autoionisation. Orbitals of like energies are listed together. Atoms beyond Ne have that basis uncontracted, and SBKJC core potentials, after Huo and Kim (Chem. Phys. Lett. 319, 576). Ionisation from those cores is left out.", "on_G₀W₀'s_levels": "The same sum, on ωB97X-D3(BJ)'s orbitals in that basis, with their binding energies from PySCF's G₀W₀ (density-fitted, by analytic continuation), and with no level moved. Each estimates a band of the photoelectron spectrum, without spin–orbit coupling, though beyond about 20 eV a real band often breaks up into satellites. Levels that DFT puts deeper than 40 eV only keep DFT's energies, and are marked so. A level's make-up is Löwdin's, in the free atoms' orbitals.", "dipole_and_polarisability": "ωB97M-V without its VV10 term, in PySCF, with all electrons in x2c-TZVPPall and diffuse functions. The polarisability is the electronic part alone, from the dipole in small static fields."}, "checks_against_measurements": ["On 1 measured peak cross section of a transition metal's compound, BEB on Hartree–Fock's levels is off by 0.30 Å² (2.0%), but that is too few to judge. BEB on G₀W₀'s levels is off by 9.7%.", "The rates, and the cross sections away from the peak, aren't checked.", "On 23 measured first photoelectron bands of transition metals' compounds (mostly closed shells), G₀W₀ is off by a mean of 0.25 eV (2.6%) and at most 0.7 eV, which passes the limit of 5% that was set beforehand. Their deeper levels aren't checked.", "On 16 measured polarisabilities (of hydrides, halides, three metallocenes and OsO4), ωB97M-V is off by a mean of 0.31 Å³ (3.6%), which passes the limit of 6% that was set beforehand, as do its trends. It had no case like this one, so this counts as unchecked."], "vertical_ionisation_energy_eV": {"ωB97M-V": 6.92, "PBE0-D3(BJ)": 7.06, "r²SCAN-D4": 7.14, "B2GP-PLYP-D3(BJ)": 7.26}, "Hartree–Fock_orbitals_[binding_eV,kinetic_eV,electrons]": [[7.3, 40.0, 2], [7.6, 42.2, 2], [8.0, 47.0, 2, "moved to the ionisation energy"], [11.3, 30.8, 4], [14.1, 34.7, 4], [14.2, 36.9, 2], [15.6, 50.3, 2], [16.3, 51.1, 8], [16.7, 37.6, 2], [17.2, 33.4, 2], [17.2, 39.0, 4], [18.2, 34.4, 2], [20.1, 25.6, 2], [20.9, 67.5, 4], [23.2, 38.4, 4], [28.5, 41.7, 4], [31.9, 39.5, 2], [39.7, 76.9, 4], [49.3, 49.0, 6], [80.4, 32.5, 2], [307.1, 436.0, 16], [560.8, 794.4, 4]], "BEB_cross_section_Å²": {"8 eV": 0.517, "10 eV": 1.93, "12 eV": 3.31, "15 eV": 5.5, "20 eV": 9.77, "30 eV": 16.7, "50 eV": 22.6, "70 eV": 24.0, "100 eV": 23.6, "200 eV": 19.0, "500 eV": 11.3, "1000 eV": 6.92}, "its_peak": {"eV": 76, "Å²": 24.1}, "BEB_rate_coefficient_for_Maxwellian_electrons_m³_per_s": {"kT = 2 eV": {"value": 2e-15, "with_the_methods'_highest_and_lowest_ionisation_energies": [1.8e-15, 2e-15]}, "kT = 3 eV": {"value": 9.8e-15, "with_the_methods'_highest_and_lowest_ionisation_energies": [9.3e-15, 9.8e-15]}, "kT = 5 eV": {"value": 4.4e-14, "with_the_methods'_highest_and_lowest_ionisation_energies": [4.2e-14, 4.4e-14]}, "kT = 10 eV": {"value": 1.8e-13, "with_the_methods'_highest_and_lowest_ionisation_energies": [1.8e-13, 1.8e-13]}}, "on_G₀W₀'s_levels": {"G₀W₀_levels_[binding_eV,kinetic_eV,electrons,make-up]": [[6.9, 47.0, 2, "72% Mo 4d"], [7.0, 42.3, 2, "58% Mo 4d, 32% C 2p"], [7.3, 45.5, 2, "61% Mo 4d, 22% C 2p"], [10.8, 32.9, 4, "84% C 2p"], [12.8, 37.7, 6, "69% C 2p"], [13.5, 51.2, 2, "28% C 2p, 24% C 2s"], [14.4, 52.7, 6, "64% O 2p, 30% C 2p"], [14.6, 41.0, 2, "53% C 2p, 22% O 2p"], [14.6, 47.8, 2, "54% O 2p, 38% C 2p"], [15.4, 36.6, 6, "72% C 2p"], [16.4, 35.5, 2, "41% H 1s, 35% C 2p"], [17.7, 66.6, 4, "48% O 2p, 22% C 2s"], [18.0, 25.9, 2, "59% C 2p, 26% H 1s"], [20.2, 39.2, 4, "49% C 2p, 32% C 2s"], [24.2, 42.6, 4, "58% C 2s, 26% C 2p"], [26.9, 40.1, 2, "66% C 2s"], [33.2, 78.1, 4, "58% O 2s"], [44.2, 49.2, 6, "96% Mo 4p", "DFT's"], [71.1, 32.9, 2, "93% Mo 4s", "DFT's"], [280.9, 435.4, 16, "99% C 1s", "DFT's"], [524.2, 793.7, 4, "100% O 1s", "DFT's"]], "BEB_cross_section_Å²": {"8 eV": 0.666, "10 eV": 2.11, "12 eV": 3.63, "15 eV": 6.34, "20 eV": 11.9, "30 eV": 19.9, "50 eV": 26.3, "70 eV": 27.7, "100 eV": 26.9, "200 eV": 21.5, "500 eV": 12.7, "1000 eV": 7.74}, "its_peak": {"eV": 74, "Å²": 27.7}, "BEB_rate_coefficient_for_Maxwellian_electrons_m³_per_s": {"kT = 2 eV": 2.3e-15, "kT = 3 eV": 1.1e-14, "kT = 5 eV": 5.2e-14, "kT = 10 eV": 2.2e-13}, "agreement": "Its first level, at 6.92 eV, is within 1% of ωB97M-V's vertical ionisation energy. Its peak is 15% above that on Hartree–Fock's levels, and its rate at kT = 3 eV is 16% above theirs."}, "in_ωB97M-V": {"dipole_moment_D": 3.85, "mean_polarisability_Å³": 20.5}, "atoms_in_ωB97X-D3(BJ)_Å": "Mo 0.000 0.000 0.000; C 1.629 1.441 0.742; C 1.052 2.000 -0.412; C 0.914 1.210 -1.599; C 1.466 -0.105 -1.643; C 2.153 -0.626 -0.498; C 2.186 0.112 0.698; H 1.666 2.017 1.669; H 0.623 3.003 -0.373; H 0.421 1.623 -2.480; H 1.393 -0.697 -2.556; H 2.567 -1.636 -0.525; H 2.644 -0.317 1.592; C -0.683 -1.774 -0.578; O -1.006 -2.798 -0.999; C -1.756 0.785 -0.498; O -2.721 1.295 -0.872", "run_times": ["ωB97X-D3(BJ) relaxations of a neutral species, with its vibrations, and its single points in four functionals and with spin–orbit coupling, and its ions at that structure, its Hartree–Fock orbitals and its dipole in small fields, in PySCF (17 atoms): 1,072 s on 16 vCPUs (AMD EPYC).", "ωB97X-D3(BJ) single points of a neutral and its cation, with the neutral's Hartree–Fock orbitals and G0W0 levels, in PySCF (17 atoms): 251 s on 16 vCPUs (Intel Xeon)."]}